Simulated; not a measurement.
{"property": "hyperfine couplings of a paramagnetic defect, as ESR and ENDOR would see them", "host": "wurtzite GaN", "formula": "GaN", "defect": "As on a site of N next to F on a site of N", "symbol": "As_N–F_N", "charge": 1, "spin_S": "1/2", "method": "Every coupling is calculated by DFT, and not measured, in the plane-wave PAW program VASP 6.6.1 (a patched build), with the tensors as in Szász, Hornos, Marsman and Gali (Phys. Rev. B 88, 075202). Each is under its method's name: the screened hybrid HSE06; DD-PBE0, an unscreened hybrid with a share of 1/ε∞ = 0.184 of exact exchange (with ε∞ from r²SCAN in our DFT code); the meta-GGA r²SCAN; or the GGA PBEsol. With less exact exchange a trapped carrier tends to spread further. The cell has 156 sites, on r²SCAN's lattice from our DFT code, with one mean-value k-point, a cutoff of 405 eV and the PAW files As_GW, F, Ga_d_GW and N. The starting structure and the spin came from an earlier search over sites, shapes and spins, in r²SCAN and HSE06 in our DFT code. HSE06 relaxed it at that spin, aiming at forces under 0.05 eV/Å. Each method was then made self-consistent at that one structure and spin, from HSE06's orbitals. To show the one k-point's error, which is probably smaller in the hybrids, PBEsol was also run on a 2×2×2 Monkhorst–Pack mesh. The contact term includes VASP's perturbative term for the core's polarisation at F and N, which VASP finds with a GGA's potential in every method. It leaves out the frozen core's polarisation at As and Ga. The calculation is scalar-relativistic, with no spin–orbit coupling, and so has no g shift and no orbital term. It has no vibrations either. Nuclear spins, moments and abundances are from EasySpin's table, after Stone (IAEA INDC(NDS)-0658 and 0650).", "lab_check": "For nuclei other than transition-metal guests' own, the method passed its check against 73 measured couplings of 45 centres: HSE06's median error in a coupling's size was 7%, with 65 within 30%. DD-PBE0's was 7%, r²SCAN's 10% and PBEsol's 19%. HSE06's median error in 16 measured quadrupole couplings' sizes was 8%, and 58 of 71 centres had the point group of their source's model. Signs weren't checked, and many of the measured values were read from abstracts or from others' tables. Another 8 measured centres have no finished calculation.", "known_error": "In tests in HSE06 on a few centres, the largest coupling of the atom with the most spin changed by up to 7% in a cell twice as large (5 centres, in SiC, AlN, Si₃N₄ and HfO₂), by up to 3% with a higher cutoff and finer grids (9 centres), and by under 1% when relaxed further (10). In the first two of those tests, weaker couplings changed by up to 11% and 6%. All of those were at the Γ point. For five more centres in smaller cells of InGaZnO₄, In₂O₃ and ZnO, three of them at a mean-value point, the higher cutoff and finer grids changed none by over 4%. In narrower gaps the spin reaches further, and the errors are larger: for Se⁺ in Si, in PBEsol, 512 sites on a mesh changed the nearest Si's coupling by about 20%, and a weaker one by over a factor of two. Each PAW file was tested on a few small radicals or free ions, against all-electron X2C in PySCF in the same functional, with the coupling's operator by our own code. Each isotope below has VASP's error in a for the worst test with s-like spin, and for the worst with pure p or d spin, whose a comes from polarisation alone, where there was such a test. Those errors are percentages of the all-electron HSE06 value, and a positive one lies on the side away from zero. With p or d spin, much of r²SCAN's and PBEsol's difference from HSE06 in a is this error in the core's treatment, so b and the atoms' spins compare the functionals more fairly. The field gradients weren't tested in that way. Quadrupole couplings of B, Zn, Ga, Ge and In may be somewhat off. Searching 61 defects again, with three times the random moves, found a lower state at 7 of their 183 stable charges (4%).", "definitions": "Couplings are for H = S·A·I, with the state's whole spin S, and include the sign of the isotope's magnetic moment. The isotropic part a is the contact term. The axial part b is half of the dipolar principal value of largest size, so an axial tensor has a + 2b along its axis and a − b across it. At g = 2, 28.0 MHz splits a line by 1 mT. Vzz is the electric field gradient's principal value of largest size, and η is |Vxx − Vyy|/|Vzz|. In the methods other than HSE06, b and Vzz are from the principal values whose axes lie nearest to HSE06's. An atom's spin is the net spin, in electrons, of all the space that is nearer to it than to any other atom, so a vacancy's is shared among its neighbours. The parts by angular momentum are those within its PAW sphere, which misses much of a diffuse orbital and can take in some of a neighbour's. Places are in Å from the defect's middle. They and the axes are in the Cartesian frame of the primitive cell below. A small v is a vacancy.", "notes": ["In the search this charge was never the lowest, at any Fermi level in the gap, so it would be seen only out of equilibrium, as after light or irradiation."], "structure_in_HSE06": {"in_words": "One As lies on a 4-fold site of N, with 4 Ga at 2.27 to 2.31 Å. One F lies 0.60 Å from a 4-fold site of N, with 4 Ga at 1.99 to 2.54 Å. Those two atoms are 3.29 Å apart.", "atoms_as_element_x_y_z_spin": ["As -1.62 0.23 0.16 0.03", "F 1.62 -0.23 -0.16 0.10", "Ga 1.35 -1.92 0.86 0.00", "Ga 1.35 0.17 -2.12 0.00", "Ga -1.83 -1.90 0.91 0.00", "Ga -1.83 0.20 -2.11 0.00", "Ga 0.11 1.43 1.04 0.33", "Ga 3.01 1.25 0.90 0.15", "Ga -3.57 1.23 0.89 0.01"]}, "spin_on_all_atoms_by_element": {"HSE06": {"As": 0.03, "F": 0.1, "Ga": 0.55, "N": 0.33}, "DD-PBE0": {"As": 0.03, "F": 0.1, "Ga": 0.54, "N": 0.34}, "r²SCAN": {"As": 0.03, "F": 0.1, "Ga": 0.53, "N": 0.35}, "PBEsol": {"As": 0.03, "F": 0.1, "Ga": 0.51, "N": 0.36}, "PBEsol on the mesh": {"As": 0.03, "F": 0.1, "Ga": 0.51, "N": 0.36}}, "isotopes": {"¹⁹F": {"I": "1/2", "γ/2π_MHz/T": 40.078, "natural_abundance_percent": 100.0, "tests_on_radicals": {"with s-like spin": {"all_electron_a_in_HSE06_MHz": 999, "VASP's_error_percent": {"HSE06": -1, "r²SCAN": 7, "PBEsol": 0}}, "with pure p spin": {"all_electron_a_in_HSE06_MHz": 153, "VASP's_error_percent": {"HSE06": 32, "r²SCAN": 205, "PBEsol": 59}}, "VASP's_error_in_b_in_HSE06_percent": 1}}, "⁷⁵As": {"I": "3/2", "γ/2π_MHz/T": 7.315, "Q_barn": 0.314, "natural_abundance_percent": 100.0, "tests_on_radicals": {"with s-like spin": {"all_electron_a_in_HSE06_MHz": 1127, "VASP's_error_percent": {"HSE06": 2, "r²SCAN": -3, "PBEsol": 3}}, "with pure p spin": {"all_electron_a_in_HSE06_MHz": -25.0, "VASP's_error_percent": {"HSE06": 43, "r²SCAN": 218, "PBEsol": -30}}, "VASP's_error_in_b_in_HSE06_percent": 1}}, "⁶⁹Ga": {"I": "3/2", "γ/2π_MHz/T": 10.248, "Q_barn": 0.171, "natural_abundance_percent": 60.108, "tests_on_radicals": {"with s-like spin": {"all_electron_a_in_HSE06_MHz": 1783, "VASP's_error_percent": {"HSE06": -1, "r²SCAN": -3, "PBEsol": 0}}, "with pure p spin": {"all_electron_a_in_HSE06_MHz": -310, "VASP's_error_percent": {"HSE06": 22, "r²SCAN": 31, "PBEsol": 5}}, "VASP's_error_in_b_in_HSE06_percent": -2}}, "¹⁴N": {"I": "1", "γ/2π_MHz/T": 3.078, "Q_barn": 0.02044, "natural_abundance_percent": 99.632, "tests_on_radicals": {"with s-like spin": {"all_electron_a_in_HSE06_MHz": 127, "VASP's_error_percent": {"HSE06": 2, "r²SCAN": 13, "PBEsol": 5}}, "with pure p spin": {"all_electron_a_in_HSE06_MHz": 26.2, "VASP's_error_percent": {"HSE06": 6, "r²SCAN": 67, "PBEsol": 22}}, "VASP's_error_in_b_in_HSE06_percent": 3}}}, "about_the_shells": "No symmetry was imposed on the runs. The approximate point group has those of the crystal's operations that keep the nearby atoms within 0.07 Å (0.2 Å in a flexible network, if its bonds match), and the main spins and their couplings within 15%, in HSE06 or on a mesh if one was run. Spins and tensors are averaged over it, since the supercell and its k-point often have less symmetry than the defect. Where they split like nuclei by more than that, the group found is too low. A shell is the nuclei of one element that lie about as far from the defect's middle and whose principal values match within about 5% of the largest, by symmetry or by chance. Its values are their mean, and its place, neighbours and axis are those of one of them. Only the defect's own atoms, those with the most spin and the most strongly coupled are given, and none that lies nearly as close to the defect's image in the next cell. The values are for one frozen structure, whose spin can be gathered on fewer atoms than ESR finds. A real centre that hops or tunnels between like distortions shows their average, and one on another of the host's sites may differ.", "approximate_point_group": "C1", "shells": [{"nucleus": "¹⁹F", "count": 1, "role": "the defect's own", "place_Å": "1.62 -0.23 -0.16", "from_the_nearest_atom_with_the_most_spin_Å": 2.54, "neighbours": "3 Ga at 1.99 to 2.29 Å", "spin_on_each_atom": {"HSE06": 0.1, "DD-PBE0": 0.099, "r²SCAN": 0.096, "PBEsol": 0.097, "PBEsol on the mesh": 0.097}, "spin_in_its_sphere_in_HSE06": {"s": 0.01, "p": 0.041}, "isotropic_a_MHz": {"HSE06": 968, "DD-PBE0": 959, "r²SCAN": 927, "PBEsol": 933, "PBEsol on the mesh": 946}, "core's_part_of_a_in_HSE06_MHz": -50.3, "axial_b_MHz": {"HSE06": 100, "DD-PBE0": 99.8, "r²SCAN": 102, "PBEsol": 95.3, "PBEsol on the mesh": 94.4}, "principal_values_in_HSE06_MHz": [1169, 870, 867], "axis_of_b_in_HSE06": "-0.11 0.79 0.60"}, {"nucleus": "⁷⁵As", "count": 1, "role": "the defect's own", "place_Å": "-1.62 0.23 0.16", "from_the_nearest_atom_with_the_most_spin_Å": 2.28, "neighbours": "4 Ga at 2.27 to 2.31 Å", "spin_on_each_atom": {"HSE06": 0.026, "DD-PBE0": 0.027, "r²SCAN": 0.026, "PBEsol": 0.03, "PBEsol on the mesh": 0.03}, "spin_in_its_sphere_in_HSE06": {"s": 0.002, "p": 0.013, "d": 0.001}, "isotropic_a_MHz": {"HSE06": 30.1, "DD-PBE0": 29.0, "r²SCAN": 27.3, "PBEsol": 27.4, "PBEsol on the mesh": 29.9}, "axial_b_MHz": {"HSE06": 10.2, "DD-PBE0": 10.7, "r²SCAN": 10.6, "PBEsol": 11.6, "PBEsol on the mesh": 12.0}, "principal_values_in_HSE06_MHz": [50.4, 20.5, 19.2], "axis_of_b_in_HSE06": "0.97 0.17 0.15", "quadrupole_coupling_eQVzz/h_MHz": {"HSE06": 40.4, "DD-PBE0": 40.5, "r²SCAN": 40.4, "PBEsol": 40.8, "PBEsol on the mesh": 41.5}, "η_in_HSE06": 0.13}, {"nucleus": "⁶⁹Ga", "count": 1, "role": "the one with the most spin in HSE06", "place_Å": "0.11 1.43 1.04", "neighbours": "2 N at 1.92 Å and 1 As at 2.28 Å", "spin_on_each_atom": {"HSE06": 0.325, "DD-PBE0": 0.316, "r²SCAN": 0.317, "PBEsol": 0.284, "PBEsol on the mesh": 0.283}, "spin_in_its_sphere_in_HSE06": {"s": 0.069, "p": 0.138, "d": 0.007}, "isotropic_a_MHz": {"HSE06": 1298, "DD-PBE0": 1266, "r²SCAN": 1321, "PBEsol": 1169, "PBEsol on the mesh": 1164}, "axial_b_MHz": {"HSE06": 85.3, "DD-PBE0": 83.8, "r²SCAN": 84.9, "PBEsol": 75.9, "PBEsol on the mesh": 75.9}, "principal_values_in_HSE06_MHz": [1469, 1213, 1213], "axis_of_b_in_HSE06": "0.97 -0.22 -0.14", "quadrupole_coupling_eQVzz/h_MHz": {"HSE06": 36.2, "DD-PBE0": 36.5, "r²SCAN": 35.9, "PBEsol": 36.9, "PBEsol on the mesh": 36.8}, "η_in_HSE06": 0.57}, {"nucleus": "⁶⁹Ga", "count": 1, "place_Å": "3.01 1.25 0.90", "from_the_nearest_atom_with_the_most_spin_Å": 2.9, "neighbours": "3 N at 1.92 to 1.94 Å", "spin_on_each_atom": {"HSE06": 0.155, "DD-PBE0": 0.152, "r²SCAN": 0.148, "PBEsol": 0.142, "PBEsol on the mesh": 0.143}, "spin_in_its_sphere_in_HSE06": {"s": 0.019, "p": 0.058, "d": 0.012}, "isotropic_a_MHz": {"HSE06": 335, "DD-PBE0": 341, "r²SCAN": 351, "PBEsol": 369, "PBEsol on the mesh": 376}, "axial_b_MHz": {"HSE06": 41.0, "DD-PBE0": 40.8, "r²SCAN": 40.5, "PBEsol": 38.4, "PBEsol on the mesh": 38.4}, "principal_values_in_HSE06_MHz": [417, 295, 292], "axis_of_b_in_HSE06": "0.95 0.26 0.17", "quadrupole_coupling_eQVzz/h_MHz": {"HSE06": 62.4, "DD-PBE0": 61.9, "r²SCAN": 61.3, "PBEsol": 59.8, "PBEsol on the mesh": 59.8}, "η_in_HSE06": 0.11}, {"nucleus": "⁶⁹Ga", "count": 1, "place_Å": "4.57 3.91 0.81", "from_the_nearest_atom_with_the_most_spin_Å": 5.1, "neighbours": "4 N at 1.93 to 1.95 Å", "spin_on_each_atom": {"HSE06": 0.007, "DD-PBE0": 0.008, "r²SCAN": 0.008, "PBEsol": 0.008, "PBEsol on the mesh": 0.008}, "spin_in_its_sphere_in_HSE06": {"s": 0.002, "p": 0.004, "d": 0.002}, "isotropic_a_MHz": {"HSE06": 45.4, "DD-PBE0": 47.6, "r²SCAN": 50.6, "PBEsol": 56.0, "PBEsol on the mesh": 52.9}, "axial_b_MHz": {"HSE06": 3.12, "DD-PBE0": 3.17, "r²SCAN": 3.32, "PBEsol": 3.21, "PBEsol on the mesh": 3.25}, "principal_values_in_HSE06_MHz": [51.6, 42.5, 42.0], "axis_of_b_in_HSE06": "0.83 0.27 0.49", "quadrupole_coupling_eQVzz/h_MHz": {"HSE06": -5.59, "DD-PBE0": -5.56, "r²SCAN": -5.49, "PBEsol": -5.43, "PBEsol on the mesh": -5.43}, "η_in_HSE06": 0.88}, {"nucleus": "⁶⁹Ga", "count": 1, "place_Å": "-1.84 3.89 0.81", "from_the_nearest_atom_with_the_most_spin_Å": 3.15, "neighbours": "4 N at 1.94 to 1.96 Å", "spin_on_each_atom": {"HSE06": 0.007, "DD-PBE0": 0.007, "r²SCAN": 0.007, "PBEsol": 0.008, "PBEsol on the mesh": 0.008}, "spin_in_its_sphere_in_HSE06": {"s": 0.002, "p": 0.004, "d": 0.002}, "isotropic_a_MHz": {"HSE06": 45.0, "DD-PBE0": 46.9, "r²SCAN": 49.8, "PBEsol": 53.3, "PBEsol on the mesh": 51.9}, "axial_b_MHz": {"HSE06": 3.11, "DD-PBE0": 3.15, "r²SCAN": 3.29, "PBEsol": 3.13, "PBEsol on the mesh": 3.1}, "principal_values_in_HSE06_MHz": [51.2, 42.2, 41.6], "axis_of_b_in_HSE06": "0.83 -0.23 -0.51", "quadrupole_coupling_eQVzz/h_MHz": {"HSE06": 5.48, "DD-PBE0": 5.45, "r²SCAN": 5.38, "PBEsol": 5.35, "PBEsol on the mesh": 5.38}, "η_in_HSE06": 0.69}, {"nucleus": "⁶⁹Ga", "count": 1, "place_Å": "-3.57 1.23 0.89", "from_the_nearest_atom_with_the_most_spin_Å": 3.69, "neighbours": "3 N at 1.93 to 1.94 Å and 1 As at 2.31 Å", "spin_on_each_atom": {"HSE06": 0.01, "DD-PBE0": 0.01, "r²SCAN": 0.01, "PBEsol": 0.011, "PBEsol on the mesh": 0.012}, "spin_in_its_sphere_in_HSE06": {"s": 0.002, "p": 0.004, "d": 0.001}, "isotropic_a_MHz": {"HSE06": 43.8, "DD-PBE0": 45.1, "r²SCAN": 45.2, "PBEsol": 50.0, "PBEsol on the mesh": 52.7}, "axial_b_MHz": {"HSE06": 2.96, "DD-PBE0": 3.06, "r²SCAN": 3.1, "PBEsol": 3.32, "PBEsol on the mesh": 3.53}, "principal_values_in_HSE06_MHz": [49.7, 40.9, 40.7], "axis_of_b_in_HSE06": "0.69 -0.61 -0.39", "quadrupole_coupling_eQVzz/h_MHz": {"HSE06": 8.19, "DD-PBE0": 8.06, "r²SCAN": 7.5, "PBEsol": 8.16, "PBEsol on the mesh": 8.11}, "η_in_HSE06": 0.29}, {"nucleus": "¹⁴N", "count": 2, "place_Å": "2.97 1.12 2.81", "from_the_nearest_atom_with_the_most_spin_Å": 3.37, "neighbours": "4 Ga at 1.92 to 1.96 Å", "spin_on_each_atom": {"HSE06": 0.065, "DD-PBE0": 0.065, "r²SCAN": 0.066, "PBEsol": 0.063, "PBEsol on the mesh": 0.064}, "spin_in_its_sphere_in_HSE06": {"s": 0.007, "p": 0.04}, "isotropic_a_MHz": {"HSE06": 19.7, "DD-PBE0": 19.3, "r²SCAN": 21.3, "PBEsol": 17.9, "PBEsol on the mesh": 18.0}, "core's_part_of_a_in_HSE06_MHz": -2.75, "axial_b_MHz": {"HSE06": 3.07, "DD-PBE0": 3.07, "r²SCAN": 3.21, "PBEsol": 2.88, "PBEsol on the mesh": 2.91}, "principal_values_in_HSE06_MHz": [25.9, 16.7, 16.6], "axis_of_b_in_HSE06": "0.52 0.10 0.85", "quadrupole_coupling_eQVzz/h_MHz": {"HSE06": -0.33, "DD-PBE0": -0.33, "r²SCAN": -0.34, "PBEsol": -0.31, "PBEsol on the mesh": -0.31}, "η_in_HSE06": 0.98}], "agreement_between_methods": {"about": "Each is against HSE06. The overlap is 1 − Σ|s − s′|/Σ(|s| + |s′|) over all atoms, and is 1 where their spins are the same. The counts and the mean are over the shells above that have a principal value of 5 MHz or more in HSE06, and the mean is of the changes' sizes, in the principal value whose axis lies nearest to that of HSE06's largest.", "DD-PBE0": {"overlap_of_the_atoms'_spins": 0.99, "shells_with_the_same_sign_of_a": "8 of 8", "same_strongest_shell": true, "mean_change_in_the_largest_principal_value_percent": 2}, "r²SCAN": {"overlap_of_the_atoms'_spins": 0.98, "shells_with_the_same_sign_of_a": "8 of 8", "same_strongest_shell": true, "mean_change_in_the_largest_principal_value_percent": 5}, "PBEsol": {"overlap_of_the_atoms'_spins": 0.94, "shells_with_the_same_sign_of_a": "8 of 8", "same_strongest_shell": true, "mean_change_in_the_largest_principal_value_percent": 10}}, "host_crystal": {"space_group": "P6_3mc", "primitive_cell_Å": ["3.1839 0.0000 0.0000", "-1.5920 2.7574 0.0000", "0.0000 0.0000 5.1846"], "supercell_matrix": [[3, -1, 1], [-2, -3, 2], [1, -2, -2]], "nearest_image_Å": 12.6}, "run_times": ["a rough start in PBEsol or PBEsol+U, an HSE06 relaxation, and the couplings in HSE06 and then in the three other methods, and in PBEsol on a mesh, in VASP (156 atoms): 14,486 s on 32 vCPUs (AMD EPYC)."]}